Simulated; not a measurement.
{"formula": "Ba2MgSnSe5", "space_group": "Cmc2_1", "property": "refractive index and optical absorption", "method": {"name": "r²SCAN+rVV10 by independent particles, moved to HSE06's gap, without excitons, local fields, phonons or spin–orbit coupling", "program": "dft", "known_error": "In our tests on 54 crystals with direct gaps over 1.2 eV, it missed the refractive index measured below the gap by 3% on average, while Abbe numbers were about a quarter too high, and absorption near the edge was often only half the measured."}, "caution": "Some of these results are doubtful; see the notes after them.", "structure": {"cell": {"a": 4.16, "b": 19.558, "c": 12.934}, "sites": [["Ba", "4a", 0, 0.13, 0], ["Ba", "4a", 0, 0.1279, 0.3715], ["Mg", "4a", 0, 0.225, 0.721], ["Sn", "4a", 0, 0.4369, 0.1313], ["Se", "4a", 0, 0.0371, 0.7471], ["Se", "4a", 0, 0.2938, 0.3481], ["Se", "4a", 0, 0.3143, 0.07], ["Se", "4a", 0, 0.3538, 0.688], ["Se", "4a", 0, 0.498, 0.9611]], "relaxed_in": "r²SCAN+rVV10", "starting_structure": "a calculated one from the Alexandria database"}, "values": {"refractive_index_at_long_wavelengths": 2.6, "electronic_permittivity": 6.74, "refractive_index_at_589_nm": 2.7, "refractive_index_at_589_nm_by_polarisation": {"along a": 2.66, "along b": 2.61, "along c": 2.84}, "birefringence_at_long_wavelengths": 0.175, "birefringence_at_589_nm": 0.229, "abbe_number": null, "onset_of_direct_absorption_at_1_per_μm_eV": 0.83, "onset_above_band_gap_eV": 0.09, "onset_of_direct_absorption_at_10_per_μm_eV": 2.48, "direct_absorption_at_589_nm_per_μm": 5.2, "efficiency_of_an_ideal_solar_cell_0.5_μm_thick_by_direct_absorption_percent": 21.6}, "ground_state": {"method": "r²SCAN+rVV10", "program": "dft", "energy_above_hull_meV_per_atom": 49, "magnetic_order": "none"}, "notes_on_the_results": {"notes": ["Every transition is moved up by 0.46 eV, which makes the least direct gap 0.74 eV, as in HSE06. That is also its band gap.", "The transition across r²SCAN+rVV10's least direct gap, at Γ, is weak: its Kane energy 2|p|²/m is 0.18 eV, as a mean over polarisations (0.53 along a, 0.00 along b and 0.00 along c). The first transition at that point whose mean Kane energy is 1 eV or more lies 1.56 eV higher.", "Some polarisation reaches 1 per μm at 0.78 eV, and at 0.97 eV all of them do, a spread of 0.19 eV. By axis, it is first reached at 0.78 eV along a, 0.97 eV along b and 0.81 eV along c.", "Up to 8 eV, the mean ε₂, smoothed by 0.1 eV, has a peak of 9.3 at 6.3 eV.", "Light of 589 nm lies above the direct gap, so the index there is the real part of a complex one, which we haven't tested and which can change fast with the wavelength. The mean index rises by 0.0002 from 656 to 486 nm, for an Abbe number of 7760.3, which doesn't count, since the crystal absorbs at or near those wavelengths.", "Sunlight (AM1.5G) offers 58.1 mA/cm² above the band gap of 0.74 eV, of which a film 500 nm thick on a mirror, with no reflection at its front, absorbs 50.8. With only the radiative loss of a perfect absorber with that gap, a film's efficiency would be 21.6%. That is as uncertain as the absorption near the edge.", "The shift exceeds the gap that it corrects, so the strength of the absorption near the edge is uncertain.", "Spin–orbit coupling, which is left out, narrows the least direct gap by 0.11 eV, and may move the onsets by as much.", "The onsets share the error of HSE06's gap. In our tests on 27 semiconductors to which it gave under 1 eV, HSE06 missed the measured gap by 0.2 eV on average.", "The remaining notes are on the crystal's structure and ground state.", "In r²SCAN+rVV10, a gap as narrow as this crystal's is often half the real one, or less."]}, "run_times": {"this_property": ["HSE06 single point with band energies, 2 runs (18 atoms, 60 k-points): 54 s (bands at 3 k-points) and 56 s (bands at 5 k-points) on 32 vCPUs (AMD EPYC).", "r²SCAN+rVV10 single point with independent-particle optics (18 atoms, 81 k-points, 237 bands, k·p interpolation between the k-points): 63 s on 16 vCPUs (AMD EPYC).", "r²SCAN+rVV10 single point with independent-particle optics (18 atoms, 81 k-points, 1 k-point for the optics, 44 empty bands): 44 s on 16 vCPUs (AMD EPYC).", "Together these used 87 vCPU-minutes."]}}